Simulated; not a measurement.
{"material": "amorphous SrTiO₃", "defect": "electrons trapped by the film itself, singly and as a closed-shell pair", "method": "These results are calculated by density functional theory, in the hybrid HSE06 unless a key names another functional. The film is modelled by 6 periodic cells, with no surface, which were chosen from 8 for a low energy and a wide gap. First the learned potential PET-MAD-S 1.6 quenched them from the melt at about 60 K/ps, with springs to keep hot anions from pairing. r²SCAN then aged each by keeping whichever of over 100 local disturbances lowered it, and r²SCAN+rVV10 relaxed it to zero stress. Plain r²SCAN then relaxed its atoms once more. Each site is one cell, with the deepest trap that was found in it at each charge. A pair can lie elsewhere than a single carrier, or switch several bonds, so U needn't be one trap's. Our plane-wave PAW DFT code relaxed each charge at fixed volume and spin, first in r²SCAN (500 eV) from distorted starts and from the neighbouring charges' structures, and then in HSE06 (450 eV) from the best of those, at Γ. Spin–orbit coupling and zero-point motion are left out. Charged cells have Kumagai and Oba's correction, and vertical levels that of Gake et al., both in our own code, with the film's dielectric constants from perturbation theory in r²SCAN, at Γ in one to three of its cells.", "known_error": "In our tests, mostly on vacancies, H and main-group guests in oxides and nitrides, a site's thermodynamic level in HSE06 moved by 0.05 eV in VASP at the same structures (root mean square), by 0.2 in a cell four times as large, and by 0.2 with 60% more starts, which moved a mean of six sites by 0.1. Most hardly moved, and a few by 1 eV or more. Those starts moved HSE06's vertical levels by 0.4 eV, and formation energies in both HSE06 and r²SCAN by 0.2, apart from two sites in Si₃N₄. Where we compared them, HSE06's gaps of such cells lay from about 1.5 eV under measured ones (SiO₂ and AlN) to about 1 over (Nb₂O₅), so whether a level near an edge is in a real film's gap isn't settled.", "check_against_measurements": "In HSE06, eleven vertical levels in amorphous oxides were 0.9 eV from measured absorption, photoemission and detrapping energies (root mean square), which misses our bar of 0.6, though an absorption also has the attraction that these leave out. The error in a change was 1.2 eV, against 2.1 for predicting none. HSE06's thermodynamic levels in two silicate glasses failed against redox potentials in melts: under 80% of pairs were in order, and changes were worse than predicting none. A melt compensates each charge and these cells don't, and the errors follow the defect's charge, by about 1 eV for each unit.", "definitions": "A level is the Fermi level at which two relaxed charges are equal in energy, whatever barrier lies between them. A vertical level keeps the atoms of its first charge, and has no attraction between electron and hole. Each method's edges are its own highest filled and lowest empty levels of the same cell with nothing added. They can be tail states, and they and the film's own traps can lie on the miscoordinated atoms that a fast quench leaves. U is the level at which a charge gains an electron less that at which it loses one. A carrier counts as spread if under about half of it lies in a sphere of 15 atoms' volume. So small a cell can't hold a shallow, hydrogen-like state. A state with no unpaired electron is spin-restricted. Each method has its own state of each charge, which is the lowest that it found, except that one with a spread carrier has to be 0.7 eV lower to count. Charges that weren't tried can be lower, as the film itself can trap further carriers. A bond is any contact within 0.45 Å of the covalent radii's sum that no third atom bridges at over 80°.", "charges_tried": ["0", "−1", "−2"], "sites": 6, "levels": [{"charges": "0/−1", "above_valence_edge_in_hse06_ev": {"mean": 4.03, "standard_deviation": 0.15, "sites": 6}, "below_conduction_edge_in_hse06_ev": {"mean": 0.77, "standard_deviation": 0.06, "sites": 6}, "above_valence_edge_by_site_in_hse06_ev": [4.11, 4.17, 3.8, 4.0, 4.18, 3.93], "above_valence_edge_in_r2scan_ev": {"mean": 3.41, "standard_deviation": 0.16, "sites": 6}}, {"charges": "−1/−2", "above_valence_edge_in_hse06_ev": {"mean": 5.09, "standard_deviation": 0.16, "sites": 6}, "below_conduction_edge_in_hse06_ev": {"mean": -0.28, "standard_deviation": 0.1, "sites": 6}, "above_valence_edge_by_site_in_hse06_ev": [5.0, 5.27, 5.05, 4.96, 5.3, 4.94], "above_valence_edge_in_r2scan_ev": {"mean": 3.94, "standard_deviation": 0.17, "sites": 6}, "notes_on_hse06": ["At all 6 sites it lies above the conduction edge, so charge −2 is at best metastable."]}, {"charges": "0/−2", "above_valence_edge_in_hse06_ev": {"mean": 4.56, "standard_deviation": 0.14, "sites": 6}, "below_conduction_edge_in_hse06_ev": {"mean": 0.25, "standard_deviation": 0.05, "sites": 6}, "above_valence_edge_by_site_in_hse06_ev": [4.56, 4.72, 4.43, 4.48, 4.74, 4.44], "above_valence_edge_in_r2scan_ev": {"mean": 3.67, "standard_deviation": 0.16, "sites": 6}}], "vertical_levels": [{"from_charge": "−1", "to_charge": "0", "above_valence_edge_in_hse06_ev": {"mean": 2.8, "standard_deviation": 0.13, "sites": 6}, "below_conduction_edge_in_hse06_ev": {"mean": 2.0, "standard_deviation": 0.07, "sites": 6}, "above_valence_edge_by_site_in_hse06_ev": [2.88, 2.91, 2.59, 2.8, 2.92, 2.7]}, {"from_charge": "−2", "to_charge": "−1", "above_valence_edge_in_hse06_ev": {"mean": 3.83, "standard_deviation": 0.09, "sites": 6}, "below_conduction_edge_in_hse06_ev": {"mean": 0.97, "standard_deviation": 0.11, "sites": 6}, "above_valence_edge_by_site_in_hse06_ev": [3.83, 3.99, 3.78, 3.73, 3.87, 3.79]}], "u_by_charge_in_hse06_ev": {"−1": {"mean": 1.06, "standard_deviation": 0.13, "sites": 6}}, "states_in_hse06": [{"charge": "0", "sites_where_it_is_the_lowest_of_the_charges_tried_somewhere_in_the_gap": 6, "sites_by_unpaired_electrons": {"0": 6}}, {"charge": "−1", "sites_by_where_its_carriers_lie": {"bound": 6}, "sites_where_it_is_the_lowest_of_the_charges_tried_somewhere_in_the_gap": 6, "sites_by_unpaired_electrons": {"1": 6}, "sites_by_element_with_most_spin": {"Ti": 6}}, {"charge": "−2", "sites_by_where_its_carriers_lie": {"bound": 6}, "sites_where_it_is_the_lowest_of_the_charges_tried_somewhere_in_the_gap": 0, "sites_by_unpaired_electrons": {"0": 6}}], "film": {"cells": 6, "atoms_in_a_cell": {"O": 63, "Sr": 21, "Ti": 21}, "atoms_of_all_its_cells_by_number_of_bonds_in_r2scan": {"O": {"2": 2, "3": 56, "4": 251, "5": 65, "6": 4}, "Sr": {"4": 1, "5": 1, "6": 40, "7": 49, "8": 28, "9": 6, "11": 1}, "Ti": {"4": 16, "5": 76, "6": 34}}, "density_in_r2scan_rvv10_g_per_cm3": 4.22, "static_dielectric_constant_in_r2scan": 15.33, "electronic_dielectric_constant_in_r2scan": 3.77, "gap_in_hse06_ev": 4.81, "gap_in_r2scan_ev": 3.46}, "run_times": ["a batch of r²SCAN relaxations in our DFT code, 50 runs (105 atoms): 13 to 423 s each on 16 vCPUs (AMD EPYC).", "a batch of HSE06 relaxations in our DFT code, 28 runs (105 atoms): 46 to 1,769 s each on 16 vCPUs (AMD EPYC).", "a batch of HSE06 single points in our DFT code, 6 runs (105 atoms): 108 to 151 s each on 16 vCPUs (AMD EPYC)."]}